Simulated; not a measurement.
{"subject": "a clean grain boundary", "material": "W (bcc)", "boundary": "Σ57 (445)[1-10] symmetric tilt boundary", "method": "Plane-wave PAW DFT in our DFT code, at 0 K, without vibrations or spin–orbit coupling. The cell is a periodic bicrystal of 132 atoms, with two equivalent boundaries about 14 Å apart. r²SCAN relaxed its atoms (to 0.01 eV/Å, from a shaken start in place of the program's test for saddles) and its third vector, with the other two held at r²SCAN's bulk lattice. The boundary's energy is the bicrystal's excess over the perfect crystal, on the same k-points in the plane. The work of separation is the energy to part one boundary into two faces in the same repeat, so it has no plastic work and no larger reconstruction. The faces are as the cut leaves them, and may keep part of the boundary. r²SCAN relaxed the faces on a coarser mesh, and their energy is on the bicrystal's. The values in PBEsol and RPBE are single points on r²SCAN's structures, scaled evenly to each method's own bulk volume. The bicrystal's mesh has 48 k-points, a Gaussian smearing of 0.15 eV is extrapolated to none, and the smooth cutoff's middle is 450 eV in r²SCAN, 450 eV in PBEsol and 450 eV in RPBE. The search for lower electronic states was on for these energies.", "search": "Potentials only proposed the structures. 1,990 trials, many with annealing, varied the grains' slide and the boundary's number of atoms, in one coincidence cell alone. Most ran on the learned potential NEP89, and the learned potential PET-MAD ranked the best. The first two searches, which were independent, ended on the same energy. r²SCAN relaxed 3 candidates, and this is the lowest that ended soundly, or the simplest within 0.003 J/m² plus 0.7% of it. The cut is the weakest that the potential found among 106 flat and wavy ones, with the two weakest compared in r²SCAN.", "lab_check": "This sort missed its lab check, of clean boundaries in metals. The median of three of our higher-energy boundaries stood for a polycrystal. The energies were measured hot, and ours are at 0 K. Works of separation are unchecked.", "our_tests": "These are of samples from all our crystals. Of 62 boundaries searched again, about three times as long and from other seeds, 4 fell by 3 to 5% in energy and no other by over 1%. In 30, grains 1.7 times as thick changed the energy by 1.3% on average (at most 6.5%), and the excess volume by 0.03 Å (10% of its mean). Relaxing 13 again, with no symmetry and the program's own tolerances and test for saddles, left 12 within 0.5%, while one grain of the other transformed. On six, VASP's r²SCAN was within 3% of our DFT code's in the work of separation, and in the energy within 4%, or 0.003 J/m² for a twin of 0.02.", "geometry": {"relation": "The upper grain is the lower one turned by 180° about the boundary's normal.", "disorientation_deg": 61.1, "lower_grain's_directions": {"x": "[1-10]", "y": "[55-8]"}, "r²SCAN_lattice_constants_A": [3.169, 3.169, 3.169], "in_series": ["symmetric tilt about [1-10], at 97.0° (the tilt angle, which is 0° on (001))"]}, "boundary_energy_J_m2": {"r²SCAN": 2.698, "PBEsol": 2.578, "RPBE": 2.395}, "work_of_separation_J_m2": {"r²SCAN": 5.05, "PBEsol": 5.27, "RPBE": 4.39}, "agreement": "The methods agree on the sign of the boundary's energy, and span 11% of r²SCAN's value. The methods agree on the sign of the work of separation, and span 17% of r²SCAN's value.", "r²SCAN_plain_faces": {"about": "r²SCAN relaxed the perfect crystal's slab, 14 Å thick or more and in its smallest repeat, at the flat cut on this plane that the potential found weakest. Where the grains' planes differ, it's the mean of their two slabs. The work to those faces is the work of that cleaving less the boundary's energy.", "work_of_cleaving_the_perfect_crystal_J_m2": 7.8, "work_of_separation_to_those_faces_J_m2": 5.1}, "r²SCAN_form": {"about": "A bond joins atoms within 3.83 Å. An atom is disturbed if its nearest shells, of twelve or more atoms, lie, as a root mean square, over a tenth of the shortest bond from their places in either grain. A hole's radius is the distance from its middle to the nearest nucleus. Counts are for one boundary.", "excess_volume_A3_per_A2": 0.31, "repeat_in_coincidence_cells": 1, "repeat's_area_A2": 75.8, "the_boundary's_plane_is": "no mirror or glide plane", "disturbed_atoms_per_nm2": 29.0, "net_bonds_missing_per_nm2": 15.8, "bonds_cut_in_separation_per_nm2": 52.8, "shortest_distances_A": {"bicrystal": {"W–W": 2.42}, "bulk": {"W–W": 2.74}}, "roomiest_hole's_radius_A": {"bicrystal": 2.22, "bulk": 1.77}}, "r²SCAN_sites": {"about": "The 12 most disturbed of the boundary's unlike sites, and then the bulk's.", "columns": ["element", "height_over_the_boundary_A", "in_each_repeat", "bonds", "shortest_bond_A", "mean_bond_A", "voronoi_volume_A3", "bader_charge_e"], "rows": [["W", 0.16, 1, 11, 2.45, 2.8, 15.6, -0.24], ["W", 1.5, 1, 11, 2.42, 2.79, 15.3, -0.24], ["W", 0.29, 1, 13, 2.68, 2.94, 17.4, 0.07], ["W", 1.54, 1, 11, 2.48, 2.81, 15.9, -0.24], ["W", -0.91, 1, 12, 2.42, 2.85, 15.3, -0.23], ["W", -0.93, 1, 12, 2.48, 2.89, 15.7, -0.22], ["W", 0.27, 1, 15, 2.66, 3.13, 19.4, 0.13], ["W", -2.25, 1, 12, 2.45, 2.86, 15.5, -0.19], ["W", 0.29, 1, 13, 2.63, 2.9, 16.4, 0.04], ["W", 0.35, 1, 15, 2.72, 3.08, 18.6, 0.17], ["W", -1.04, 1, 13, 2.69, 2.95, 17.2, 0.03], ["W", -1.21, 1, 14, 2.68, 3.04, 18.4, 0.14], ["W", "bulk", null, 14, 2.74, 2.93, 15.9, 0.0]]}, "r²SCAN_other_forms": [{"repeat_in_coincidence_cells": 1, "boundary_energy_J_m2": 2.698, "excess_volume_A3_per_A2": 0.3}, {"repeat_in_coincidence_cells": 1, "boundary_energy_J_m2": 2.775, "excess_volume_A3_per_A2": 0.28}], "r²SCAN_structure": {"about": "The relaxed bicrystal, in Cartesian Å. One boundary lies at z = 14.16, and the other at about 0.", "cell": [[4.482, 0.0, 0.0], [-2.241, 16.918, 0.0], [0.0, 0.0, 28.317]], "atoms": ["W 1.12 5.05 0.16", "W -1.12 14.25 0.27", "W -1.12 11.59 0.29", "W 3.36 1.15 0.29", "W 1.12 7.76 0.35", "W 3.36 3.77 0.88", "W 1.12 10.25 1.50", "W -1.12 16.80 1.54", "W 3.36 6.46 1.65", "W 1.12 12.99 1.72", "W 1.12 2.56 1.92", "W -1.12 9.05 2.29", "W 1.12 15.57 2.37", "W 1.12 5.24 2.70", "W -1.12 11.79 2.92", "W 3.36 1.38 3.03", "W 1.12 7.88 3.31", "W -1.12 14.42 3.43", "W 3.36 4.02 3.67", "W 1.12 10.60 4.01", "W 1.12 0.18 4.12", "W 3.36 6.70 4.35", "W 1.12 13.27 4.52", "W 1.12 2.84 4.72", "W -1.12 9.38 4.98", "W 1.12 15.90 5.14", "W 1.12 5.50 5.39", "W -1.12 12.08 5.61", "W 3.36 1.65 5.78", "W 1.12 8.19 6.02", "W -1.12 14.73 6.21", "W 3.36 4.31 6.42", "W 1.12 10.88 6.66", "W 1.12 0.47 6.85", "W 3.36 7.00 7.06", "W 1.12 13.56 7.28", "W 1.12 3.12 7.48", "W -1.12 9.68 7.70", "W 1.12 16.21 7.91", "W 1.12 5.80 8.08", "W -1.12 12.38 8.33", "W 3.36 1.95 8.54", "W 1.12 8.49 8.73", "W -1.12 15.03 8.98", "W 3.36 4.61 9.15", "W 1.12 11.17 9.33", "W 1.12 0.77 9.61", "W 3.36 7.31 9.78", "W 1.12 13.85 10.04", "W 1.12 3.43 10.22", "W -1.12 9.98 10.39", "W 1.12 16.50 10.64", "W 1.12 6.10 10.75", "W -1.12 12.69 11.08", "W 3.36 2.27 11.31", "W 1.12 8.78 11.46", "W -1.12 15.30 11.74", "W 3.36 4.89 11.85", "W 1.12 11.42 11.91", "W 1.12 1.13 12.37", "W 3.36 7.69 12.51", "W 1.12 14.17 12.95", "W 1.12 3.70 13.01", "W -1.12 10.31 13.12", "W 1.12 16.84 13.22", "W 1.12 6.38 13.25", "W 1.12 11.87 14.32", "W 3.36 2.66 14.43", "W 3.36 5.33 14.45", "W -1.12 15.77 14.45", "W 1.12 9.16 14.51", "W -1.12 13.15 15.04", "W 1.12 6.67 15.66", "W 3.36 0.12 15.70", "W -1.12 10.46 15.81", "W 1.12 3.92 15.87", "W 1.12 14.36 16.08", "W 3.36 7.87 16.45", "W 1.12 1.35 16.53", "W 1.12 11.68 16.85", "W 3.36 5.12 17.08", "W -1.12 15.54 17.19", "W 1.12 9.04 17.47", "W 3.36 2.50 17.59", "W -1.12 12.90 17.83", "W 1.12 6.32 18.17", "W 1.12 16.73 18.28", "W -1.12 10.22 18.51", "W 1.12 3.65 18.68", "W 1.12 14.08 18.88", "W 3.36 7.54 19.14", "W 1.12 1.01 19.30", "W 1.12 11.42 19.55", "W 3.36 4.84 19.76", "W -1.12 15.26 19.94", "W 1.12 8.73 20.18", "W 3.36 2.18 20.37", "W -1.12 12.61 20.58", "W 1.12 6.03 20.82", "W 1.12 16.45 21.01", "W -1.12 9.92 21.21", "W 1.12 3.36 21.44", "W 1.12 13.80 21.63", "W 3.36 7.23 21.85", "W 1.12 0.71 22.07", "W 1.12 11.12 22.24", "W 3.36 4.54 22.49", "W -1.12 14.97 22.70", "W 1.12 8.43 22.89", "W 3.36 1.88 23.14", "W -1.12 12.31 23.30", "W 1.12 5.74 23.49", "W 1.12 16.15 23.77", "W -1.12 9.61 23.93", "W 1.12 3.07 24.20", "W 1.12 13.49 24.38", "W 3.36 6.93 24.55", "W 1.12 0.41 24.80", "W 1.12 10.82 24.91", "W 3.36 4.23 25.24", "W -1.12 14.65 25.47", "W 1.12 8.14 25.62", "W 3.36 1.62 25.90", "W -1.12 12.03 26.01", "W 1.12 5.50 26.07", "W 1.12 15.79 26.53", "W -1.12 9.23 26.67", "W 1.12 2.75 27.11", "W 1.12 13.22 27.16", "W 3.36 6.60 27.28", "W 1.12 0.07 27.38", "W 1.12 10.54 27.41"]}, "run_times": ["search for the boundary's low forms, on the learned potential NEP89 (in LAMMPS) and the learned potential PET-MAD, 2 runs: 456 to 517 s each on 16 vCPUs (AMD EPYC, Intel Xeon).", "r²SCAN relaxation of the bulk, in our DFT code (1 atoms): 18 s on 16 vCPUs (AMD EPYC).", "r²SCAN relaxation of one form of the boundary, with single points of it and of the perfect crystal, in our DFT code, 3 runs (130 to 136 atoms): 644 to 1,485 s each on 32 vCPUs (AMD EPYC 9755, Intel Xeon).", "r²SCAN single points of the bicrystal and the perfect crystal, in our DFT code (132 atoms): 2,513 s on 32 vCPUs (Intel Xeon).", "search for the weakest cut, on the learned potential PET-MAD (132 atoms): 202 s on 16 vCPUs (Intel Xeon).", "r²SCAN relaxation and single point of the cleaved cell, in our DFT code, 2 runs (132 atoms): 3,041 to 7,712 s each on 32 vCPUs (AMD EPYC 9755).", "PBEsol relaxation of the bulk, in our DFT code (1 atoms): 13 s on 16 vCPUs (AMD EPYC).", "PBEsol single points of the bicrystal and the perfect crystal, in our DFT code (132 atoms): 48 s on one H100.", "PBEsol single point of the cleaved cell, in our DFT code (132 atoms): 43 s on one H100.", "RPBE relaxation of the bulk, in our DFT code (1 atoms): 14 s on 16 vCPUs (AMD EPYC).", "RPBE single points of the bicrystal and the perfect crystal, in our DFT code (132 atoms): 62 s on one H100.", "RPBE single point of the cleaved cell, in our DFT code (132 atoms): 55 s on one H100.", "r²SCAN single points of the bicrystal and the perfect crystal, in our DFT code, 2 runs (130 to 136 atoms): 85 to 98 s each on one H100.", "search for the perfect crystal's weakest flat cut, on the learned potential PET-MAD (67 atoms): 31 s on 8 vCPUs (AMD EPYC).", "r²SCAN relaxation and single point of the cleaved cell, in our DFT code (67 atoms): 35 s on one H100."]}